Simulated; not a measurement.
{"material": "amorphous Hf₅₂Nb₃₁Ta₁₇ oxide", "family": "amorphous high-κ oxides", "design": {"base": "Hf", "second": "Ta", "second_percent": 17, "third": "Nb", "third_percent": 31, "fourth": null, "fourth_percent": 0, "nitrogen": 0}, "nominal_atomic_percent": {"Hf": 16.05, "Nb": 9.57, "O": 69.14, "Ta": 5.25}, "method": "One cell of this glass, which learned potentials quenched from the melt and DFT then relaxed. One cell's values scatter about the glass's. Springs kept the hot anions from pairing. So fast a quench leaves more disorder than a real glass has, and the composition may really crystallise or unmix. VASP then calculated the cells in r²SCAN+rVV10 at one k-point, without spin. A cell counts as relaxed if no force is over 0.15 eV/Å. A learned potential proposes how the ions follow a strain or a field, and directions in which it slides are pinned. That can leave one cell's modulus a fifth too high. The moduli are Voigt's averages, an upper bound. Neighbours are counted within 1.32 times the cation's usual distance to its three nearest anions, and their means are over the cations. The mean bond length averages each kind of bond's median. The formation energy is from the elements' crystals and molecules, whose runs had their own cutoff and k-meshes, with no correction. The electrons' responses are plain r²SCAN's. The spectrum is of independent electrons on a finer mesh, with the empty bands raised by HSE06's shift. Tauc's line is fitted where α is 30,000 to 200,000 per cm, and no gap is given where it ends well below the cells' lowest transitions. The index is at 633 nm, from ε∞ in a finite field, with that spectrum's dispersion.", "check_against_measurements": {"summary": "Against measurements on dense films and bulk glasses of oxides and oxynitrides, this method's mean error, and its root-mean-square error in a change, were: density 1% low and 5% (45 cases); Young's modulus 18% low and 21% (29 cases); index 1% high and 3% (34 cases); dielectric constant κ 3% low and 37% (76 cases); Tauc gap 13% low and 23% (31 cases, and 1 with no value). Over amorphous materials of all sorts, they were 1% high and 2% for 50 bond lengths, and 1% high and 13% for 53 coordination numbers. No formation energy or thermal conductivity was compared.", "properties": {"density": {"bar": "met", "least_change_taken_as_resolved": "12%"}, "Young's modulus": {"bar": "missed, with an error in a change of 21% (23% among films), against a bar of 11% and 64% for predicting no change", "least_change_taken_as_resolved": "26%"}, "refractive index": {"bar": "missed, with an error in a change of 4.1% among films, against a bar of 3.5% and 19% for predicting no change", "least_change_taken_as_resolved": "7%"}, "dielectric constant κ": {"bar": "missed, with an error in a change of 37% (45% among films), against a bar of 15% and 90% for predicting no change", "least_change_taken_as_resolved": "57%"}, "Tauc gap": {"bar": "missed, with an error in a change of 23%, against a bar of 9% and 39% for predicting no change", "least_change_taken_as_resolved": "26%"}, "mean bond length": {"bar": "missed, with an error in a change of 2.7% among films, against a bar of 2% and 22% for predicting no change", "least_change_taken_as_resolved": "4%"}, "mean coordination number": {"bar": "missed, with an error in a change of 13% (15% among films), against a bar of 10% and 69% for predicting no change", "least_change_taken_as_resolved": "17%"}}}, "atoms_in_the_cell": {"Hf": 16, "Nb": 9, "O": 67, "Ta": 5}, "density_g_per_cm3": 7.575, "youngs_modulus_gpa": 102.232, "mean_coordination": 5.967, "mean_bond_length_angstrom": 2.046, "formation_energy_ev_per_atom": -3.298, "bulk_modulus_gpa": 97.872, "shear_modulus_gpa": 38.552, "failures": [], "structure_from_the_learned_potential": {"cubic_cell_side_angstrom": 10.753, "positions_angstrom": {"Hf": [[9.449, 8.776, 8.215], [8.294, 0.661, 6.623], [1.861, 3.26, 3.34], [1.074, 0.161, 2.523], [9.461, 9.12, 4.418], [3.839, 4.429, 10.638], [0.963, 6.227, 0.299], [2.442, 1.414, 10.117], [7.421, 5.658, 1.1], [0.084, 3.286, 0.337], [1.212, 10.48, 7.318], [5.217, 2.751, 5.813], [7.12, 5.764, 5.129], [8.727, 3.23, 3.782], [10.644, 6.217, 3.233], [3.119, 6.84, 3.46]], "Nb": [[8.799, 5.111, 8.602], [1.31, 6.74, 6.249], [3.741, 10.46, 4.521], [4.071, 9.301, 8.348], [4.714, 5.958, 7.522], [7.404, 1.966, 1.182], [4.965, 3.968, 2.885], [9.528, 0.41, 10.228], [6.501, 8.894, 5.91]], "O": [[4.287, 2.555, 7.503], [4.818, 9.731, 6.448], [6.863, 6.597, 3.013], [5.802, 7.095, 6.08], [2.761, 0.371, 8.504], [4.709, 5.657, 3.764], [0.578, 4.935, 6.569], [0.874, 1.744, 6.915], [8.031, 5.211, 6.854], [10.345, 8.252, 2.765], [6.701, 3.725, 4.304], [8.768, 9.256, 10.066], [7.279, 7.737, 0.763], [2.947, 5.92, 7.163], [4.972, 1.03, 4.736], [10.697, 7.346, 4.978], [1.728, 5.379, 4.099], [5.457, 9.958, 1.45], [10.6, 10.671, 3.989], [8.115, 3.924, 1.866], [2.519, 1.219, 3.578], [7.972, 7.731, 5.151], [0.784, 2.1, 1.958], [1.661, 6.942, 2.071], [4.217, 2.375, 10.162], [0.443, 1.499, 10.035], [8.098, 9.186, 2.692], [5.523, 4.725, 6.278], [5.328, 10.741, 9.047], [8.746, 0.684, 8.536], [8.979, 6.923, 8.648], [9.636, 3.402, 8.031], [0.077, 3.213, 4.402], [5.006, 7.678, 8.384], [8.315, 1.576, 2.815], [10.414, 4.978, 9.997], [6.736, 2.475, 10.024], [9.358, 6.44, 1.468], [2.789, 9.47, 2.961], [2.365, 10.495, 5.649], [9.004, 5.26, 4.121], [1.988, 3.437, 10.366], [7.553, 5.039, 9.94], [2.502, 8.837, 7.571], [10.324, 10.264, 1.104], [4.422, 7.647, 1.932], [7.692, 10.282, 5.062], [7.764, 0.309, 0.517], [9.124, 2.28, 0.152], [9.972, 9.942, 6.467], [0.122, 10.039, 8.957], [5.454, 4.943, 1.157], [5.422, 9.049, 4.047], [4.938, 4.883, 9.0], [2.748, 6.025, 10.342], [0.068, 7.913, 10.713], [6.608, 1.724, 7.051], [3.265, 3.922, 1.929], [5.726, 2.392, 2.059], [0.516, 4.637, 1.846], [2.578, 0.147, 0.883], [0.37, 7.658, 7.492], [3.505, 8.875, 10.177], [3.811, 3.305, 4.334], [2.655, 7.67, 5.163], [7.527, 9.342, 7.433], [8.934, 2.34, 5.699]], "Ta": [[3.779, 9.321, 1.188], [5.547, 1.797, 8.804], [10.614, 3.188, 6.442], [9.305, 8.423, 1.027], [6.402, 8.367, 2.45]]}}, "structure_relaxed_by_dft": {"cubic_cell_side_angstrom": 10.751, "positions_angstrom": {"Hf": [[9.366, 8.798, 8.188], [8.274, 0.678, 6.615], [1.849, 3.301, 3.324], [1.029, 0.127, 2.471], [9.437, 9.121, 4.433], [3.818, 4.405, 10.633], [0.931, 6.219, 0.311], [2.448, 1.377, 10.065], [7.419, 5.651, 1.084], [0.095, 3.262, 0.343], [1.228, 10.236, 7.302], [5.173, 2.762, 5.835], [7.062, 5.778, 5.092], [8.723, 3.236, 3.801], [10.616, 6.205, 3.247], [3.12, 6.799, 3.443]], "Nb": [[8.836, 5.101, 8.539], [1.314, 6.784, 6.263], [3.685, 10.563, 4.424], [4.173, 9.296, 8.379], [4.724, 5.963, 7.548], [7.4, 1.949, 1.198], [4.979, 3.958, 2.883], [9.518, 0.413, 10.195], [6.47, 8.909, 5.878]], "O": [[4.247, 2.534, 7.526], [4.91, 9.78, 6.545], [6.871, 6.601, 3.001], [5.762, 7.104, 6.053], [2.727, 0.247, 8.5], [4.743, 5.646, 3.795], [0.539, 4.994, 6.62], [0.841, 1.656, 6.925], [7.98, 5.21, 6.849], [10.309, 8.23, 2.783], [6.687, 3.709, 4.311], [8.74, 9.23, 10.062], [7.278, 7.743, 0.764], [2.95, 5.961, 7.19], [4.996, 1.033, 4.759], [10.677, 7.321, 4.985], [1.733, 5.359, 4.088], [5.42, 9.942, 1.456], [10.631, 10.642, 3.995], [8.094, 3.932, 1.879], [2.559, 1.191, 3.522], [7.97, 7.724, 5.161], [0.781, 2.087, 1.984], [1.639, 6.938, 2.082], [4.211, 2.357, 10.164], [0.45, 1.478, 10.053], [8.08, 9.198, 2.695], [5.504, 4.727, 6.287], [5.351, 0.042, 9.091], [8.655, 0.7, 8.557], [9.24, 6.879, 8.501], [9.637, 3.373, 8.034], [0.097, 3.235, 4.425], [5.111, 7.659, 8.411], [8.329, 1.577, 2.825], [10.423, 4.942, 10.013], [6.747, 2.556, 10.064], [9.372, 6.424, 1.456], [2.727, 9.428, 2.939], [2.412, 10.49, 5.662], [8.98, 5.259, 4.121], [1.995, 3.402, 10.354], [7.595, 5.171, 9.899], [2.668, 8.741, 7.54], [10.285, 10.25, 1.115], [4.424, 7.622, 1.945], [7.671, 10.305, 5.048], [7.722, 0.301, 0.506], [9.129, 2.255, 0.177], [9.905, 9.991, 6.452], [0.052, 10.072, 8.948], [5.458, 4.92, 1.162], [5.415, 9.067, 4.044], [4.937, 4.846, 9.004], [2.727, 6.003, 10.364], [0.07, 7.925, 10.72], [6.607, 1.801, 7.049], [3.259, 3.965, 1.935], [5.71, 2.371, 2.078], [0.511, 4.612, 1.871], [2.551, 0.115, 0.849], [0.458, 8.013, 7.357], [3.533, 8.818, 10.177], [3.779, 3.304, 4.328], [2.622, 7.641, 5.135], [7.502, 9.359, 7.422], [8.957, 2.35, 5.709]], "Ta": [[3.738, 9.283, 1.185], [5.582, 1.849, 8.819], [10.657, 3.151, 6.455], [9.29, 8.412, 1.027], [6.385, 8.385, 2.44]]}}, "run_times": ["melt and quench on the learned potential PET-MAD-S 1.6 (with VASP's single points, to correct its pressure), 6 runs (97 to 104 atoms): 6,403 to 7,323 s each on 4 vCPUs (AMD EPYC).", "r²SCAN+rVV10 relaxation in VASP, 6 runs (97 to 104 atoms): 302 to 1,619 s each on 16 vCPUs (AMD EPYC, Intel Xeon).", "r²SCAN response to a field in VASP, 4 runs (97 to 104 atoms): 1,850 to 2,502 s each on 16 vCPUs (AMD EPYC, Intel Xeon).", "r²SCAN+rVV10 force constants in VASP, 4 runs (97 to 104 atoms): 515 to 770 s each on 16 vCPUs (AMD EPYC).", "r²SCAN+rVV10 elastic constants in VASP, 4 runs (97 to 104 atoms): 931 to 1,492 s each on 16 vCPUs (Intel Xeon).", "HSE06 levels in VASP, 4 runs (97 to 104 atoms): 203 to 241 s each on 16 vCPUs (AMD EPYC, Intel Xeon).", "r²SCAN optical spectrum in VASP, 4 runs (97 to 104 atoms): 636 to 828 s each on 16 vCPUs (AMD EPYC, Intel Xeon).", "r²SCAN+rVV10 elastic constants in VASP, with no result, 2 runs: 937 to 1,151 s each on 16 vCPUs (Intel Xeon).", "r²SCAN response to a field in VASP (again, by damped steps, as the Born charges had missed their sum rule) (97 atoms): 2,893 s on 16 vCPUs (AMD EPYC)."]}